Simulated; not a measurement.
{"formula": "Y2Mo3O12", "space_group": "Pba2", "property": "piezoelectric response", "method": {"name": "r²SCAN, from the Berry phases and stresses of strained cells, the Born charges and the vibrations at Γ, at 0 K", "program": "dft", "known_error": "In our tests of r²SCAN on three crystals like wurtzite, d₃₃ was 2 to 20% from the measured one, and a soft crystal's coefficients, or those whose electrons' and atoms' parts largely cancel, can be much further off."}, "notes": ["The coefficients are the independent ones of one domain, in Voigt's notation, with x along a and y in the plane of a and b. e is for a held strain, and d for a free crystal. Both change sign in the inverted crystal.", "The remaining notes are on the crystal's structure and ground state.", "A real form can lie above another if it is made at high pressure or temperature. DFT can also misrank two forms, as r²SCAN puts rutile above anatase, and hcp Co above bcc.", "In a wide-gap oxide of Ti, V, Nb, Ta, Mo or W, the gap in r²SCAN is typically 0 to 15% below the measured edge of absorption, by our tests."], "caution": "Some of these results are doubtful; see the notes after them.", "structure": {"cell": {"a": 10.319, "b": 10.353, "c": 10.601}, "sites": [["Y", "4c", 0.0067, 0.1876, 0], ["Y", "4c", 0.1878, 0.5038, 0.4744], ["Mo", "4c", 0.0026, 0.7937, 0.38], ["Mo", "4c", 0.205, 0.5119, 0.0936], ["Mo", "4c", 0.2422, 0.7563, 0.7368], ["O", "4c", 0.0065, 0.3726, 0.4284], ["O", "4c", 0.0224, 0.1951, 0.2166], ["O", "4c", 0.1188, 0.1168, 0.4566], ["O", "4c", 0.1141, 0.3854, 0.0278], ["O", "4c", 0.122, 0.8291, 0.8306], ["O", "4c", 0.1279, 0.9945, 0.0476], ["O", "4c", 0.1446, 0.1807, 0.837], ["O", "4c", 0.1546, 0.665, 0.0419], ["O", "4c", 0.1589, 0.8475, 0.4185], ["O", "4c", 0.1695, 0.6421, 0.6363], ["O", "4c", 0.1823, 0.3746, 0.6427], ["O", "4c", 0.1921, 0.5105, 0.2583]], "relaxed_in": "r²SCAN", "starting_structure": "a measured one from the Crystallography Open Database"}, "values": {"largest_longitudinal_e_C_per_m2": 0.17, "largest_longitudinal_d_pC_per_N": 2.6, "largest_shear_d_pC_per_N": 5.8, "size_of_hydrostatic_d_pC_per_N": 1.3, "largest_longitudinal_g_mV_m_per_N": 34.4, "largest_thickness_coupling_k2_percent": 0.5, "largest_shear_thickness_coupling_k2_percent": 1.3, "largest_clamped_film_e31f_C_per_m2": 0.21, "largest_harvesting_figure_GPa": 0.61, "e_C_per_m2": {"e15": -0.16, "e24": 0.17, "e31": -0.09, "e32": -0.02, "e33": -0.05}, "d_pC_per_N": {"d15": -5.4, "d24": 5.8, "d31": -1.2, "d32": 0.0, "d33": -0.2}, "elastic_constants_GPa": {"C11": 75.0, "C12": 15.8, "C13": 31.3, "C22": 86.7, "C23": 33.4, "C33": 114, "C44": 30.1, "C55": 29.6, "C66": 34.6}}, "ground_state": {"method": "r²SCAN", "program": "dft", "energy_above_hull_meV_per_atom": 7, "magnetic_order": "none"}, "notes_on_the_results": {"notes": ["The longitudinal e is largest in size along (x, y, z) = (0.79, 0.00, 0.62), at −0.17 C/m². Of that, +0.05 comes from the electrons with the atoms held, and −0.22 from the atoms' shifts, to which the vibration at 206 cm⁻¹ (45% Y, 44% O and 10% Mo, by kinetic energy) gives −0.17.", "A plate's most nearly longitudinal thickness vibration has a coupling k² of up to 0.5%, with the plate's normal along (x, y, z) = (0.84, 0.00, 0.54). Along it, the static permittivity with the cell held is 8.3, and the stiffness against stretching is 85 GPa. A shear thickness vibration's k² is up to 1.3%, with the normal along b. Its motion is along (x, y, z) = (0.00, 0.00, 1.00), with an e of 0.17 C/m² in size and a stiffness at zero field of 30.1 GPa. The static permittivity along that normal is 8.4.", "In a film that its substrate holds in the plane, the transverse coefficient e₃₁,f, which is the charge on its faces for a stretch in the plane, is up to 0.21 C/m² in size, with the film's normal along (x, y, z) = (0.23, 0.84, 0.49). With that normal, e₃₁,f is −0.21 C/m² for a stretch along (x, y, z) = (0.28, −0.54, 0.79), against −0.05 for one across that. Of the −0.21, +0.04 comes from the electrons with the atoms held, and −0.25 from the atoms' shifts, to which the vibration at 208 cm⁻¹ (46% Y, 43% O and 11% Mo, by kinetic energy) gives −0.20. The harvesting figure e₃₁,f²/ε is up to 0.61 GPa, with the normal along (x, y, z) = (0.22, 0.84, 0.50), where the film's relative permittivity is 8.4.", "In size, the largest longitudinal d is 2.6 pC/N, along (x, y, z) = (0.81, 0.00, 0.58). The largest voltage coefficient g of a plate with electrodes on its faces, which is d over the free crystal's permittivity, both along its normal, is 34.4 mV m/N, along (x, y, z) = (0.81, 0.00, 0.59). The largest shear coefficient of any cut is 5.8 pC/N in size, with the field along b, and the shear in a plane that contains the field. The hydrostatic coefficient, which is the polarisation that an equal pressure on all sides gives, is 1.3 pC/N in size. For a field along the polar axis, in whichever sense gives the larger result, the least of the three principal strain coefficients is 0.0 pC/N. That is no further from zero than its error of 0.8 pC/N, so its sign isn't settled.", "The remaining notes are on the crystal's structure and ground state.", "The crystal lies 7 meV per atom above another structure of this formula, one built by analogy with a form of Sm₂Mo₃O₁₂, in space group C2/c."]}, "run_times": {"this_property": ["r²SCAN DFPT Γ-point phonons, permittivity and Born charges with their ground state (68 atoms, 3×3×3 k-mesh, further k-points of its own for the field's response): 20 min on 16 vCPUs (AMD EPYC).", "r²SCAN single point with Berry-phase polarisation, 7 runs (68 atoms, 3×3×3 k-mesh): 28 to 45 s each on 16 vCPUs (AMD EPYC), summing to 4.2 min.", "Together these used 6.4 vCPU-hours."]}}